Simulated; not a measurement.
{"formula": "NiPdV2O8", "space_group": "P-3m1", "property": "lattice thermal conductivity", "of": {"temperature_K": 600}, "method": {"name": "the phonons' Boltzmann equation with three-phonon, four-phonon and isotope scattering but none by spins, and wave-like tunnelling between branches, on forces from r²SCAN+U", "program": "The DFT code, phono3py 4.13 and FourPhonon 1.3, with our own scripts for the force constants", "known_error": "In our test of r²SCAN near 300 K on 44 crystals that are bonded in three dimensions, it lay typically 13% above single crystals' measured values and 50% above polycrystals', and one in ten was off by a factor of 2. None of those was a metal or a magnet, or held hydrogen."}, "notes": ["Ni and Pd are ordered here on sites with like surroundings, over which a real sample may mix them at random. The conductivity is the ordered model's. Scattering by disorder is left out, so the disordered alloy's may be several times lower, above all where it mixes unlike masses.", "The conductivity is a mean over directions, for the perfect lattice as it is at 0 K, whether or not that survives to this temperature.", "The force constants were fitted to the forces in 90 randomly displaced supercells, with Born charges found by perturbation theory with PBEsol+U, on the crystal as relaxed in that, with a U of 6.2 eV on Ni and 2.4 eV on V.", "The forces are those of the ferromagnetic state that was calculated, at 0 K. Heat that the spins carry is left out, and so is their scattering of phonons. That scattering would lower the lattice's part, above all where the spins are disordered. In our test at 300 K, MnF₂, MnO and MnTe, and NiO and Fe₂O₃ with a U, came out at 0.7 to 1.4 times their measured conductivities, but Cr₂O₃ at 3.4 times.", "The strongest bonds set the cubic forces' share, which says little of a loosely held atom.", "The carriers' medians are weighted by the heat that each mode carries, and that of the free path needn't be the product of the other two. These medians follow whichever modes still carry the heat, so more scattering can raise them.", "Branches are counted from the lowest at each wavevector.", "The phonons' mesh has 729 wavevectors, and a listed mode's share of the heat is that of all its equivalent wavevectors together. The modes nearest Γ also stand for the longer waves that the mesh misses, so their shares, and those of the lowest frequencies, depend on the mesh.", "Tunnelling between branches is in the conductivity, and is left out of the shares of the heat and of the medians.", "An element's sites are numbered in the order in which the structure lists them.", "The heat capacity and the diffusivity too are the vibrations' alone.", "Wavevectors q are in the reciprocal axes of the conventional cell.", "The remaining notes are on the crystal's structure and ground state.", "In our tests on oxides of divalent Mn or Ni, the gap in r²SCAN with a U was mostly too narrow, by up to 1.8 eV.", "r²SCAN+U can choose the wrong magnetic order, or give one to a crystal that really has none."], "caution": "The crystal's structure or ground state is in some doubt; see the notes after the results.", "structure": {"cell": {"a": 5.577, "c": 5.512}, "sites": [["Ni", "1a", 0, 0, 0], ["Pd", "1b", 0, 0, 0.5], ["V", "2d", "1/3", "2/3", 0.1947], ["O", "2d", "1/3", "2/3", 0.9075], ["O", "6i", 0.154, 0.846, 0.2631]], "relaxed_in": "r²SCAN+U (U = 2.4 eV on Ni and 1 eV on V)", "starting_structure": "a calculated one from the Alexandria database"}, "values": {"conductivity_W_per_m_K": 5.1, "conductivity_by_axis_W_per_m_K": {"a": 5.1, "b": 5.1, "c": 5.0}, "isotopically_pure_conductivity_W_per_m_K": 5.1, "conductivity_in_100_nm_grains_W_per_m_K": 4.1, "conductivity_by_axis_within_one_100_nm_grain_W_per_m_K": {"a": 4.1, "b": 4.1, "c": 4.0}, "frequency_below_which_heat_is_carried_in_100_nm_grains_cm-1": {"50%": 92, "90%": 310}, "percent_of_heat_by_the_lowest_three_branches_in_100_nm_grains": 69, "lattice_thermal_diffusivity_mm2_per_s": 1.7, "isochoric_heat_capacity_MJ_per_m3_K": 3.03, "heat_carriers": {"median_free_path_nm": 15, "median_speed_km_per_s": 3.0, "median_lifetime_ps": 4.1, "percent_of_heat_capacity_that_carries_half_the_heat": 1.4}, "frequency_below_which_heat_is_carried_cm-1": {"50%": 80, "90%": 278}, "percent_of_heat_by_frequency_cm-1": {"0 to 50": 23, "50 to 100": 40, "100 to 150": 16, "150 to 200": 4, "200 to 250": 4, "250 to 300": 4, "300 to 350": 3, "350 to 400": 1, "over 400": 4}, "percent_of_heat_by_branch": {"1": 22, "2": 29, "3": 25, "4": 3, "5": 3, "6": 2, "7 to 36": 18}, "modes_that_carry_the_most_heat": [{"branch": 3, "at": "q = (1/9, 0, 0)", "equivalent_wavevectors": 6, "frequency_cm-1": 52, "speed_km_per_s": 6.7, "lifetime_ps": 16, "percent_of_heat": 6.5}, {"branch": 2, "at": "q = (1/9, 0, 1/9)", "equivalent_wavevectors": 6, "frequency_cm-1": 34, "speed_km_per_s": 3.4, "lifetime_ps": 32, "percent_of_heat": 2.9}, {"branch": 2, "at": "q = (1/9, 0, 0)", "equivalent_wavevectors": 6, "frequency_cm-1": 23, "speed_km_per_s": 2.9, "lifetime_ps": 34, "percent_of_heat": 2.7}, {"branch": 3, "at": "q = (0, 1/9, 1/9)", "equivalent_wavevectors": 6, "frequency_cm-1": 62, "speed_km_per_s": 6.0, "lifetime_ps": 9.2, "percent_of_heat": 2.6}, {"branch": 1, "at": "q = (1/9, 0, 1/9)", "equivalent_wavevectors": 6, "frequency_cm-1": 30, "speed_km_per_s": 3.0, "lifetime_ps": 33, "percent_of_heat": 2.3}, {"branch": 2, "at": "q = (0, 1/9, 1/9)", "equivalent_wavevectors": 6, "frequency_cm-1": 35, "speed_km_per_s": 3.5, "lifetime_ps": 23, "percent_of_heat": 2.2}, {"branch": 1, "at": "q = (1/9, 0, 0)", "equivalent_wavevectors": 6, "frequency_cm-1": 21, "speed_km_per_s": 2.8, "lifetime_ps": 26, "percent_of_heat": 1.9}, {"branch": 3, "at": "q = (0, 0, 1/9)", "equivalent_wavevectors": 2, "frequency_cm-1": 39, "speed_km_per_s": 5.6, "lifetime_ps": 20, "percent_of_heat": 1.9}], "heat_capacity_weighted_anharmonic_linewidth_percent_of_frequency": 3.2, "cubic_forces_at_classical_thermal_displacements_percent_of_harmonic": 22, "four_phonon_percent_of_heat_carrying_phonons_scattering": 11, "tunnelling_percent_of_conductivity": 11}, "ground_state": {"method": "r²SCAN+U", "program": "dft", "energy_above_hull_meV_per_atom": 133, "magnetic_order": "ferromagnetic", "kind_of_order_is_decided_in_this_method": false}, "notes_on_the_results": {"notes": ["The conductivity would be 11% higher without four-phonon scattering, and 1% lower in the relaxation-time approximation.", "Our own correction for the longest sound waves, which phono3py's mesh samples poorly, gives 10% of the conductivity.", "The grains' walls are taken to scatter every phonon. The conductivity in grains includes 0.57 W/(m K) of tunnelling, which was calculated again with the walls' scattering added to the modes' widths. The values by axis within one grain include tunnelling.", "Tunnelling isn't calculated again for the mean values without four-phonon scattering and with one isotope of each element, but is held at 0.56 W/(m K).", "By the fitted force constants, the lowest optical mode at Γ is 127 cm⁻¹, moving the atoms mostly perpendicular to c, with 100% of its kinetic energy on O (100% on O2); and the lowest mode of the waves that double the cell, at M, is 71 cm⁻¹, moving the atoms mostly perpendicular to c, with 33% of its kinetic energy on O (23% on O2), 28% on Pd, 22% on V and 17% on Ni. A mode can be low because its atoms are heavy, so these shares needn't show which atom is held most loosely.", "A separate calculation of its harmonic spectrum, by frozen waves, found no imaginary mode at its own wavevectors.", "The remaining notes are on the crystal's structure and ground state.", "The magnetic order is undecided, since the lowest states are too close to rank with confidence.", "The gap depends on the order: in r²SCAN+U and on the same k-points, another state, with opposed spins and no net moment, has a gap that is 0.08 eV wider."]}, "run_times": {"this_property": ["Drawing of randomly displaced supercells: 2 s on 4 vCPUs (AMD EPYC).", "r²SCAN+U single point, 94 runs (spin-polarised): from 14 s (36 atoms, 12 k-points) to 54 s (60 atoms, 12 k-points) on 16 vCPUs, summing to 48 min.", "PBEsol+U single point, 2 runs (12 atoms, spin-polarised): 5 s (4×4×4 k-mesh) and 9 s (336 k-points) on 4 vCPUs (Intel Xeon).", "PBEsol+U relaxation (12 atoms, 4×4×4 k-mesh, spin-polarised, 6 steps): 9 s on 4 vCPUs (Intel Xeon).", "PBEsol+U single point with band energies (12 atoms, 336 k-points, bands at 75 k-points, spin-polarised): 8 s on 16 vCPUs (Intel Xeon).", "PBEsol+U single point with band energies (12 atoms, 336 k-points, bands at 28 k-points, spin-polarised): 12 s on 4 vCPUs (Intel Xeon).", "PBEsol+U DFPT permittivity and Born charges with their ground state (12 atoms, 180 k-points, further k-points of its own for the field's response, spin-polarised): 41 s on 16 vCPUs (Intel Xeon).", "phono3py and FourPhonon, phonon Boltzmann transport with three-phonon scattering and randomly sampled four-phonon processes, after a fit of force constants to given forces (12 atoms, 729 three-phonon q-points): 2.5 min on 16 vCPUs (AMD EPYC).", "Together these used 14 vCPU-hours."]}}